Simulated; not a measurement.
{"material": "amorphous SiO₂/largely crystalline HfO₂ with an oxide layer of 75% Al and 25% Hg", "family": "dipole layers between amorphous silica and largely crystalline hafnia", "design": {"dopant": "Al", "codopant": "Hg", "share": 25}, "added_cations_1e14_per_cm2": {"Al": 5.44, "Hg": 1.81}, "method": "Learned potentials made this structure. NEP89 quenched the two films, and PET-MAD relaxed them, and then, with every mass set to 25 u, melted the middle of the stack at 5000 K, held it at 3200 K for 4.5 ps, cooled it to 1400 K in 9 ps and then to 100 K, and relaxed it. r²SCAN at 500 eV (PAW, Γ point, dipole correction) then relaxed it for up to 12 steps, towards 0.12 eV/Å. Atoms tagged 0 stayed where the potentials put them, and those tagged 2 moved as one body. The undoped stacks' and crystalline oxides' values were calculated beforehand in the DFT code, with the same PAW files. A threshold shift is the vacuum step of a blank, which is the same stack with a layer of HfO₂, less this stack's.", "check_against_measurements": "This method missed its check: for six elements, differences between mean shifts were 0.32 V off, where 0.25 was allowed and predicting no change gives 0.44. That supports a large change's direction, and not its size. The other quantities are unchecked. Measured with Al alone, in other stacks: +40 mV for each 10¹⁴/cm² (Suarez-Segovia et al., IEEE Electron Device Letters), and +0.12 V for 0.56 nm of its oxide (Zheng et al., IEEE Transactions on Electron Devices, 2022). No measured shift was compared for Hg.", "limits": "There is no silicon channel, gate metal or fixed charge, and the layer was put at the interface by hand. The potentials have no explicit long-range electrostatics. PET-MAD's energies favour large dipoles more than r²SCAN's do, so it probably exaggerates differences between layers. The slab's free faces can set its gap. The melt's height is fixed by an assumed volume for each oxide, which the added thickness mostly repeats.", "note": "This is one small glass. Its step scatters from glass to glass by 0.6 to 1.2 V, depending on the layer, so only the mean of many is a prediction. A state's shares are as the DFT code divides it among the atoms, and another division would give other shares.", "zero_of_the_shifts": "The blank only adds HfO₂ to HfO₂, which should shift nothing, yet its vacuum step lies 0.26 ± 0.05 V from that of the stack with no layer, for an unknown cause. So the zero of these shifts is unsure by about that much, and those from the blank were mostly more negative than the measured ones.", "threshold_shift_of_all_cells_V": {"mean": -0.363, "standard_error": 0.088, "cells": 101, "mean_from_the_stack_with_no_layer": -0.082}, "r2SCAN": {"vacuum_step_hafnia_less_silica_eV": -0.402, "slab_gap_eV": 2.308, "highest_filled_state_shares": {"O": 0.95, "Si": 0.0, "Hf": 0.05, "Al": 0.0, "Hg": 0.0}, "lowest_empty_state_shares": {"O": 0.53, "Si": 0.08, "Hf": 0.01, "Al": 0.01, "Hg": 0.37}, "threshold_shift_V": -0.688, "largest_force_left_eV_per_angstrom": 0.086, "dopants": {"Al": {"effective_coordination_number": 4.2, "oxygen_bond_angstrom": 1.779, "share_of_its_oxygens_on_Si": 0.29, "share_of_its_oxygens_on_Hf": 0.71}, "Hg": {"effective_coordination_number": 2.24, "oxygen_bond_angstrom": 2.043, "share_of_its_oxygens_on_Si": 0.4, "share_of_its_oxygens_on_Hf": 0.4}}, "Si_O_Si_bridges": 42, "oxygens_on_one_Si": 12, "O_O_bonds": 0}, "structure_from_the_learned_potentials": {"cell_angstrom": [10.5, 10.5, 29.0], "elements": "O O O Si O O Si Si O O O O O O Si O O Si Si O O O Si O O Si Si Si Si O O O Si Si O O O O O O O O O Si O Si O O O O O O Si Si Si O Si O Si O Si O O Si O Si Si O O O O O O O Hf Hf O O O Hf O O O Hf O Hf Hf O O O O Hf O Hf O O Hf O Hf O Hf O O Hf O Hf O O O O O O Hf O O O O Hf Hf Hf O O O O O Hf O Hf O O O Hf Hf Hf O O Hf O Hf O O O O O O O O Al Al Hg O O Al O O O Al O Al Al O O Hg", "tags": "0101010001001100011110011111000000101000011100110011001110000000111100112121111221111222211111112111122221221222211122112221111212112112212211211111111111111111111", "positions_angstrom": [[1.491, 1.993, 8.904], [10.006, 4.835, 9.844], [9.067, 2.102, 5.398], [7.91, 10.267, 13.151], [9.126, 8.83, 7.555], [3.021, 5.339, 12.633], [10.117, 4.784, 8.279], [3.852, 3.66, 6.567], [1.049, 8.034, 7.622], [1.984, 0.108, 10.774], [8.272, 7.332, 5.555], [5.706, 0.946, 8.125], [7.55, 2.014, 9.923], [0.409, 10.137, 8.86], [5.2, 6.271, 7.181], [8.322, 10.027, 5.36], [3.523, 3.583, 8.127], [0.843, 0.82, 9.833], [7.171, 3.95, 16.51], [0.555, 5.018, 12.109], [9.601, 8.137, 9.931], [2.605, 4.09, 5.654], [10.39, 8.672, 8.558], [2.456, 3.707, 10.655], [6.947, 7.58, 10.638], [8.618, 1.937, 11.162], [3.656, 0.201, 10.783], [9.6, 4.815, 11.419], [1.323, 4.971, 6.029], [8.034, 4.657, 5.752], [4.728, 7.453, 6.175], [4.507, 6.543, 8.629], [7.152, 0.854, 8.876], [3.943, 8.838, 6.471], [3.242, 7.182, 10.621], [4.949, 4.838, 6.477], [8.582, 5.917, 11.898], [9.481, 3.463, 7.575], [6.614, 1.457, 5.679], [8.233, 0.871, 7.657], [0.058, 4.29, 5.289], [3.882, 1.588, 9.924], [3.144, 2.472, 16.93], [4.0, 7.981, 9.36], [1.112, 4.947, 7.657], [1.286, 8.006, 6.01], [10.04, 1.257, 10.689], [5.675, 3.444, 16.571], [4.82, 10.1, 6.044], [6.773, 6.34, 7.442], [7.881, 1.167, 12.352], [8.46, 9.216, 11.984], [9.26, 3.594, 5.958], [5.319, 1.043, 6.534], [2.883, 2.761, 9.381], [1.829, 3.063, 13.269], [1.944, 4.172, 12.13], [9.29, 6.03, 7.64], [9.034, 8.709, 5.931], [0.013, 8.662, 5.281], [8.076, 6.075, 6.558], [2.578, 8.879, 5.621], [1.52, 6.485, 5.532], [8.101, 0.973, 6.034], [4.409, 9.348, 10.214], [4.024, 6.453, 11.867], [7.993, 8.734, 10.506], [4.116, 7.371, 13.214], [3.565, 8.89, 8.05], [4.25, 2.17, 6.138], [4.168, 0.337, 12.285], [7.424, 9.936, 9.622], [6.93, 5.324, 23.012], [2.794, 0.713, 19.572], [4.217, 5.561, 23.112], [0.049, 8.455, 18.145], [7.105, 4.234, 19.833], [3.26, 9.247, 20.992], [0.996, 8.909, 13.396], [4.334, 1.659, 23.151], [8.241, 0.21, 23.154], [4.355, 6.85, 15.732], [1.328, 6.844, 17.411], [10.174, 0.389, 15.754], [3.878, 5.16, 18.052], [6.999, 7.252, 22.326], [1.435, 3.517, 21.543], [5.296, 7.274, 23.545], [0.015, 3.442, 23.131], [0.651, 8.987, 16.042], [10.222, 2.484, 15.555], [7.773, 6.485, 15.426], [8.967, 3.379, 11.728], [1.963, 2.12, 18.47], [8.277, 1.387, 20.815], [2.548, 6.478, 20.089], [9.592, 9.032, 22.947], [10.459, 6.955, 19.553], [1.114, 5.452, 18.75], [9.04, 10.34, 14.295], [9.107, 0.579, 19.16], [8.058, 8.01, 23.719], [8.344, 6.134, 21.181], [9.208, 5.061, 22.706], [5.725, 1.908, 21.719], [4.455, 6.337, 19.44], [2.748, 2.068, 22.07], [4.928, 5.348, 21.297], [4.463, 8.323, 18.484], [2.363, 4.974, 22.549], [3.012, 10.451, 23.311], [8.517, 8.965, 21.237], [6.419, 3.83, 21.564], [2.07, 9.166, 18.091], [6.429, 6.916, 19.37], [2.072, 3.702, 19.613], [10.291, 6.721, 23.192], [4.207, 8.888, 22.781], [5.374, 8.428, 14.583], [1.717, 2.954, 15.308], [4.665, 3.609, 23.626], [5.525, 10.469, 23.272], [8.052, 3.248, 22.61], [9.742, 4.603, 18.465], [9.543, 6.942, 14.91], [8.312, 5.834, 19.182], [1.103, 3.948, 17.06], [9.419, 1.753, 22.488], [10.492, 1.782, 18.105], [0.24, 0.304, 23.099], [8.553, 7.642, 18.038], [2.816, 8.044, 16.501], [6.861, 0.068, 21.646], [6.745, 8.531, 18.208], [3.859, 9.406, 15.475], [2.911, 7.302, 23.007], [1.721, 0.172, 21.578], [6.649, 8.209, 16.184], [1.327, 6.779, 21.8], [5.832, 8.723, 21.378], [0.402, 1.769, 20.939], [0.173, 5.04, 21.119], [0.869, 8.748, 21.914], [7.129, 10.206, 19.195], [3.259, 4.43, 15.215], [9.2, 10.111, 17.336], [7.6, 4.531, 15.035], [3.358, 6.043, 14.46], [6.937, 6.467, 12.023], [0.327, 8.321, 11.669], [6.489, 9.829, 13.711], [5.404, 5.727, 11.586], [0.482, 7.84, 14.695], [6.76, 6.996, 13.729], [1.637, 0.918, 15.335], [7.369, 5.438, 17.265], [9.883, 3.278, 17.204], [1.949, 6.944, 14.919], [4.096, 4.006, 16.73], [3.294, 9.5, 19.262], [8.172, 2.863, 17.146], [0.042, 9.878, 19.615], [2.808, 0.296, 13.759]]}, "structure_after_r2SCAN": {"cell_angstrom": [10.5, 10.5, 29.0], "elements": "O O O Si O O Si Si O O O O O O Si O O Si Si O O O Si O O Si Si Si Si O O O Si Si O O O O O O O O O Si O Si O O O O O O Si Si Si O Si O Si O Si O O Si O Si Si O O O O O O O Hf Hf O O O Hf O O O Hf O Hf Hf O O O O Hf O Hf O O Hf O Hf O Hf O O Hf O Hf O O O O O O Hf O O O O Hf Hf Hf O O O O O Hf O Hf O O O Hf Hf Hf O O Hf O Hf O O O O O O O O Al Al Hg O O Al O O O Al O Al Al O O Hg", "tags": "0101010001001100011110011111000000101000011100110011001110000000111100112121111221111222211111112111122221221222211122112221111212112112212211211111111111111111111", "positions_angstrom": [[1.491, 1.993, 8.904], [10.095, 4.842, 9.843], [9.067, 2.102, 5.398], [8.104, 10.302, 13.199], [9.126, 8.83, 7.555], [3.165, 5.308, 12.621], [10.117, 4.784, 8.279], [3.852, 3.66, 6.567], [1.049, 8.034, 7.622], [2.027, 0.153, 10.796], [8.272, 7.332, 5.555], [5.706, 0.946, 8.125], [7.554, 1.992, 9.947], [0.43, 10.124, 8.892], [5.2, 6.271, 7.181], [8.322, 10.027, 5.36], [3.523, 3.583, 8.127], [0.864, 0.822, 9.855], [7.54, 3.833, 16.454], [0.667, 4.945, 12.123], [9.61, 8.133, 9.928], [2.605, 4.09, 5.654], [10.39, 8.672, 8.558], [2.529, 3.698, 10.644], [6.983, 7.647, 10.784], [8.642, 1.96, 11.178], [3.696, 0.225, 10.767], [9.713, 4.818, 11.425], [1.323, 4.971, 6.029], [8.034, 4.657, 5.752], [4.728, 7.453, 6.175], [4.507, 6.543, 8.629], [7.152, 0.854, 8.876], [3.943, 8.838, 6.471], [3.371, 7.156, 10.666], [4.949, 4.838, 6.477], [8.749, 5.983, 11.862], [9.481, 3.463, 7.575], [6.614, 1.457, 5.679], [8.233, 0.871, 7.657], [0.058, 4.29, 5.289], [3.909, 1.578, 9.86], [3.507, 2.391, 16.901], [4.018, 7.982, 9.372], [1.112, 4.947, 7.657], [1.286, 8.006, 6.01], [10.06, 1.281, 10.691], [6.043, 3.329, 16.333], [4.82, 10.1, 6.044], [6.773, 6.34, 7.442], [7.969, 1.213, 12.421], [8.619, 9.31, 11.964], [9.26, 3.594, 5.958], [5.319, 1.043, 6.534], [2.893, 2.748, 9.37], [2.031, 3.025, 13.266], [2.08, 4.146, 12.14], [9.29, 6.03, 7.64], [9.034, 8.709, 5.931], [0.013, 8.662, 5.281], [8.076, 6.075, 6.558], [2.578, 8.879, 5.621], [1.52, 6.485, 5.532], [8.101, 0.973, 6.034], [4.416, 9.358, 10.198], [4.194, 6.4, 11.87], [8.041, 8.774, 10.549], [4.362, 7.295, 13.222], [3.565, 8.89, 8.05], [4.25, 2.17, 6.138], [4.315, 0.41, 12.217], [7.439, 9.927, 9.613], [7.294, 5.202, 22.996], [3.159, 0.599, 19.501], [4.582, 5.44, 23.096], [0.328, 8.342, 18.127], [7.453, 4.105, 19.815], [3.611, 9.14, 20.968], [1.272, 8.796, 13.286], [4.698, 1.537, 23.136], [8.606, 0.088, 23.138], [4.603, 6.762, 15.741], [1.606, 6.713, 17.38], [10.458, 0.345, 15.768], [4.357, 4.997, 18.038], [7.363, 7.13, 22.31], [1.799, 3.396, 21.527], [5.66, 7.152, 23.529], [0.379, 3.32, 23.115], [0.962, 8.931, 16.008], [10.532, 2.427, 15.517], [8.099, 6.427, 15.479], [8.978, 3.425, 11.689], [2.316, 2.014, 18.423], [8.642, 1.266, 20.803], [2.882, 6.354, 20.033], [9.956, 8.91, 22.931], [10.729, 6.84, 19.501], [1.412, 5.336, 18.747], [9.299, 10.369, 14.278], [9.412, 0.501, 19.111], [8.422, 7.888, 23.703], [8.709, 6.013, 21.165], [9.572, 4.939, 22.69], [6.089, 1.786, 21.703], [4.814, 6.204, 19.43], [3.112, 1.946, 22.054], [5.292, 5.227, 21.281], [4.814, 8.218, 18.474], [2.727, 4.852, 22.533], [3.376, 10.329, 23.295], [8.881, 8.843, 21.221], [6.784, 3.708, 21.548], [2.378, 9.002, 18.12], [6.781, 6.815, 19.385], [2.406, 3.58, 19.579], [10.655, 6.599, 23.176], [4.571, 8.766, 22.765], [5.642, 8.328, 14.631], [2.028, 2.882, 15.302], [5.029, 3.487, 23.61], [5.89, 10.347, 23.256], [8.417, 3.127, 22.594], [10.05, 4.468, 18.446], [9.79, 6.989, 14.827], [8.622, 5.708, 19.168], [1.435, 3.837, 17.06], [9.783, 1.632, 22.473], [10.844, 1.643, 18.019], [0.604, 0.182, 23.083], [8.851, 7.488, 17.916], [3.072, 7.953, 16.494], [7.226, -0.053, 21.63], [7.061, 8.431, 18.218], [4.11, 9.326, 15.46], [3.275, 7.18, 22.991], [2.085, 0.05, 21.562], [6.9, 8.113, 16.207], [1.691, 6.657, 21.784], [6.196, 8.601, 21.362], [0.769, 1.651, 20.92], [0.547, 4.93, 21.08], [1.233, 8.626, 21.899], [7.465, 10.105, 19.188], [3.569, 4.352, 15.19], [9.469, 10.003, 17.296], [8.118, 4.471, 15.052], [3.614, 5.969, 14.459], [7.076, 6.427, 12.072], [0.383, 8.274, 11.648], [6.716, 9.782, 13.773], [5.567, 5.654, 11.577], [0.774, 7.804, 14.648], [6.98, 6.86, 13.804], [1.944, 0.849, 15.382], [7.634, 5.293, 17.27], [10.208, 3.172, 17.182], [2.2, 6.865, 14.896], [4.484, 3.895, 16.664], [3.632, 9.375, 19.244], [8.499, 2.723, 17.132], [0.32, 9.774, 19.557], [3.136, 0.256, 13.82]]}, "run_times": ["melt and quench of 2 cells with the learned potential PET-MAD, 64 runs (163 atoms): 2,232 to 5,127 s each on 4 vCPUs (AMD EPYC, Intel Xeon).", "r²SCAN relaxation, 123 runs (163 atoms): 96 to 1,731 s each on 16 vCPUs (AMD EPYC, Intel Xeon).", "HSE06 single point, 3 runs (163 atoms): 412 to 767 s each on 16 vCPUs (AMD EPYC, Intel Xeon)."]}